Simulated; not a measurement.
{"title": "The resistivity that dilute Pt adds to Ru", "method": "Plane-wave PAW DFT in our DFT code, at 570 eV with a Fermi–Dirac smearing of 0.1 eV. In a small cell of 72 sites, r²SCAN relaxed each defect from one or more shaken starts with no symmetry, and the lowest end was searched for lower electronic and magnetic states in each functional but LAK, which is run without spin, and only where r²SCAN finds no moment. A moment that gains under 0.01 eV is dropped. That form, and up to two within 0.2 eV of it, were then relaxed with their symmetry held in a large cell of 216 sites at the crystal's own lattice, which chose between them. The resistivity is that of a lone defect in the infinite metal, to all orders in the large cell's self-consistent potential (on 4×4×4 k-points), and is averaged over its equivalent sites and orientations. One at.% is one defect for each 100 of the crystal's atoms. PBEsol, RPBE and LAK take the same structure, scaled to their own volume of the crystal. It's the cold, dilute limit, with no phonons, clusters or Kondo effect, and with no spin–orbit coupling unless that is named.", "our tests": "In our r²SCAN tests on about ten symmetric defects in six good metals, a denser mesh or a smearing of 0.04 eV changed the resistivity by at most 2%, and a cell of half the size by at most 4% (or 5% for one very weak scatterer). On 28 impurities' places, about twice as many fresh starts of the same kinds found nothing lower by more than about 0.01 eV, but other kinds of start often did. The functionals' spread is no bound on the error. Where H, B, C, N, O, F, P, S, Cl or Ar stands for a host atom, it was also searched from farther off that site. That found a lower form or pair at about one site in five, as their records say. Other guests had that search only in a few roomy hosts. About 600 of the searched sites also had a wider search in VASP, which led to a still lower form or pair at about 4% of them, so some of the rest probably have one too.", "lab check": "This method passed its lab check on elemental metals. The main method differed from the measured residual resistivities of 67 solutes and vacancies, in 12 elemental metals, by 30% on average, where our limit for passing is 35%. The 6 vacancies were off by a factor of 1.6 on average (5 too high), and the 12 solutes in cobalt by a factor of 1.6 on average (11 too low). The worst was a magnetic solute, too low by a factor of 4.9 in r²SCAN, but within a quarter in three other functionals. The main method differed from 6 less certain values, among them Ru's only two, by a factor of 2.3 on average. We found no measurement for Rh, Ir or a compound.", "host": {"formula": "Ru", "structure": "hcp", "space group": "P6_3/mmc (194)", "a, b and c in r²SCAN, Å": [2.705, 2.705, 4.264]}, "defects": [{"defect": "Pt on the Ru site", "the added resistivity in the dilute limit, in µΩ·cm per at.%, as a mean over directions": {"r²SCAN": 1.24, "PBEsol": 1.2, "RPBE": 1.26, "LAK": 1.29}, "the methods' range, as % of their mean": 7, "that resistivity along each axis, in r²SCAN": {"a": 1.35, "c": 1.0}, "that resistivity from the small cell, in r²SCAN": {"relaxed": 1.2, "with the host's atoms left on their sites": 0.971, "relaxed, with spin–orbit coupling": 1.26}, "the relaxed defect, in r²SCAN": {"nearest atoms' distances from it, Å (and those of their sites in the perfect crystal)": ["6 Ru at 2.67 (2.64)", "6 Ru at 2.72 (2.70)"], "largest move of a host atom, Å": 0.03, "swelling of the crystal at a fixed number of sites, Å³, from the stress": 1.7, "Bader charge, e": -0.57}, "search": {"starts": 1}}], "series": ["The resistivity of Pt in place of an atom in conductors for wiring", "The resistivity of foreign atoms on the Ru site of Ru"], "structures, in r²SCAN": {"crystal": {"primitive vectors, Å": [[2.7045, 0.0, 0.0], [-1.3523, 2.3422, 0.0], [0.0, 0.0, 4.2635]], "atoms, Å": ["Ru 0 1.5615 1.0659", "Ru 1.3523 0.7807 3.1976"], "supercell, in primitive vectors": [[3, -3, 0], [-3, -6, 0], [0, 0, -4]]}, "Pt on the Ru site": {"place in the crystal, Å": [0.0, 1.561, 1.066], "nearest atoms, from there": ["Pt 0 0 0", "Ru 0 1.574 -2.16", "Ru 0 1.574 2.16", "Ru 1.363 -0.787 -2.16", "Ru 1.363 -0.787 2.16", "Ru -1.363 -0.787 -2.16", "Ru -1.363 -0.787 2.16", "Ru 2.724 -0.003 0", "Ru 1.359 2.361 0", "Ru -1.359 2.361 0", "Ru 1.365 -2.358 0", "Ru -1.365 -2.358 0", "Ru -2.724 -0.003 0", "Ru 2.707 1.563 -2.134", "Ru 2.707 1.563 2.134", "Ru 0 -3.126 -2.134", "Ru 0 -3.126 2.134", "Ru -2.707 1.563 -2.134", "Ru -2.707 1.563 2.134", "Ru 0 0 4.271", "Ru 0 0 -4.271"]}}, "run_times": ["r²SCAN relaxation of the perfect crystal in our DFT code (2 atoms): 9 s on 8 vCPUs (AMD EPYC).", "r²SCAN relaxations from several starts, without symmetry, in our DFT code (72 atoms): 774 s on 16 vCPUs (Intel Xeon).", "r²SCAN search for lower electronic states in our DFT code (72 atoms): 1,586 s on 16 vCPUs (AMD EPYC).", "PBEsol stresses of the perfect crystal, for its volume, in our DFT code (2 atoms): 14 s on 8 vCPUs (AMD EPYC).", "PBEsol search for lower electronic states in our DFT code (72 atoms): 235 s on 16 vCPUs (AMD EPYC).", "RPBE stresses of the perfect crystal, for its volume, in our DFT code (2 atoms): 15 s on 8 vCPUs (AMD EPYC).", "RPBE search for lower electronic states in our DFT code (72 atoms): 140 s on 16 vCPUs (AMD EPYC).", "r²SCAN relaxation in our DFT code (216 atoms): 247 s on 16 vCPUs (AMD EPYC).", "r²SCAN residual resistivity in our DFT code, in which at least one calculation stopped for want of memory: 441 s on 16 vCPUs (AMD EPYC).", "r²SCAN residual resistivity in our DFT code (216 atoms): 477 s on 32 vCPUs (AMD EPYC).", "PBEsol residual resistivity in our DFT code, in which at least one calculation stopped for want of memory: 370 s on 16 vCPUs (AMD EPYC).", "PBEsol residual resistivity in our DFT code (216 atoms): 609 s on 32 vCPUs (Intel Xeon).", "RPBE residual resistivity in our DFT code, in which at least one calculation stopped for want of memory: 261 s on 16 vCPUs (AMD EPYC).", "RPBE residual resistivity in our DFT code (216 atoms): 490 s on 32 vCPUs (Intel Xeon).", "LAK stresses of the perfect crystal, for its volume, in our DFT code (2 atoms): 19 s on 8 vCPUs (AMD EPYC).", "LAK residual resistivity in our DFT code, in which at least one calculation stopped for want of memory: 259 s on 16 vCPUs (AMD EPYC).", "LAK residual resistivity in our DFT code (216 atoms): 32 s on one H200.", "r²SCAN residual resistivity in our DFT code, 2 runs (72 atoms): 83 to 95 s each on 16 vCPUs (AMD EPYC).", "r²SCAN+SOC residual resistivity in our DFT code (72 atoms): 858 s on 16 vCPUs (Intel Xeon).", "r²SCAN single point on the perfect supercell in our DFT code, 2 runs (72 to 216 atoms): 18 to 61 s each on 16 vCPUs (AMD EPYC).", "PBEsol single point on the perfect supercell in our DFT code (216 atoms): 57 s on 16 vCPUs (AMD EPYC).", "RPBE single point on the perfect supercell in our DFT code (216 atoms): 56 s on 16 vCPUs (AMD EPYC).", "r²SCAN stresses of the perfect crystal, for its volume, in our DFT code (2 atoms): 17 s on 8 vCPUs (AMD EPYC)."]}